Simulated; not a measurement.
{"formula": "Hf6NiTe2", "space_group": "P-62m", "property": "orbital make-up of the electronic states", "method": {"name": "r²SCAN, with Löwdin's projections of the states", "program": "our DFT code", "known_error": "In our tests on 61 crystals, our DFT code and VASP agreed within 0.05 eV on a centre and 1 point on a share nine times in ten, but another choice of orbitals often changes a share by 10 to 60% of itself, and typically moves a centre by 0.1 eV, or by 0.3 for an early metal's d and 0.7 for a metal's p."}, "notes": ["Our DFT code projects the states on free atoms' orbitals, made orthogonal by Löwdin's method, and our own script averages over energy, so counts and shares are approximate.", "A shell's centre is the mean energy of the middle 80% of its filled states, over all its element's atoms, and its marks are the means around their 10% and 90% points. Its count includes its share of the bonds, so a formally empty shell has one too.", "Energies are from the Fermi level, and states are counted down to −12 eV, or −17 for Hf 5d, Te 5s and Te 5p. A shell may have gaps between its marks, so its centre is a mean and needn't be a level. Weight in a distant band can pull a mark far out, and the centre too.", "Densities of states are of both spins, and are converged to about 5%, except beside narrow peaks and in dips. Those at the Fermi level are averaged over about 0.1 eV, so beside a steep edge they take in its tail.", "The rest of the states lies in shells that aren't named, such as most elements' outer s, or in no orbital, as between the atoms. Most metals' empty p shells aren't projected on, so their neighbours' counts and shares take in part of that weight.", "These states are calculated without spin–orbit coupling, which would split Hf 5d and Te 5p."], "structure": {"cell": {"a": 7.609, "c": 3.662}, "sites": [["Hf", "3f", 0.4029, 0, 0], ["Hf", "3g", 0.7628, 0, 0.5], ["Ni", "1a", 0, 0, 0], ["Te", "2d", "1/3", "2/3", 0.5]], "relaxed_in": "r²SCAN", "starting_structure": "a calculated one from the Alexandria database"}, "values": {"filled_shells": {"Hf 5d": {"electrons_per_atom": 3.2, "centre_eV": -2.23, "lower_mark_eV": -6.1, "upper_mark_eV": -0.5}, "Ni 3d": {"electrons_per_atom": 8.7, "centre_eV": -2.79, "lower_mark_eV": -3.3, "upper_mark_eV": -1.3}, "Te 5s": {"electrons_per_atom": 1.5, "centre_eV": -13.65, "lower_mark_eV": -14.2, "upper_mark_eV": -10.9}, "Te 5p": {"electrons_per_atom": 4.1, "centre_eV": -5.56, "lower_mark_eV": -7.1, "upper_mark_eV": -3.1}}, "states_at_the_fermi_level_per_eV_per_atom": 0.44, "mean_states_per_eV_per_atom_in_ranges_from_the_fermi_level": {"−1.5 to 0 eV": 0.78, "−0.3 to 0 eV": 0.52, "0 to 0.3 eV": 0.53, "0 to 1.5 eV": 0.76}, "shares_at_the_fermi_level_percent": {"Hf 5d": 81, "Ni 3d": 9, "Te 5p": 2, "Te 5s": 1, "the rest": 8}, "states_at_the_fermi_level_per_eV_per_atom_of_its_element": {"Hf 5d": 0.54, "Ni 3d": 0.35, "Te 5s": 0.011, "Te 5p": 0.031}}, "ground_state": {"method": "r²SCAN", "program": "our DFT code", "energy_above_hull_meV_per_atom": 0, "magnetic_order": "none"}, "notes_on_the_results": {"notes": ["Within 1.5 eV of the Fermi level the density of states, per eV and atom and averaged over about 0.1 eV, is highest (1.14) at −1.05 eV. It stays above half of that from −1.68 to −0.23 eV, which reaches beyond those 1.5 eV. Within 1.5 eV of the Fermi level it is lowest (0.44) at the Fermi level."]}, "run_times": {"this_property": ["Our DFT code, r²SCAN single point with density of states (9 atoms, 360 k-points, 1,800-point k-mesh for the density of states): 61 s on 16 vCPUs (Intel Xeon)."]}}